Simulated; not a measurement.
{"formula": "CrBe12", "space_group": "I4/mmm", "property": "Raman spectrum", "method": {"name": "harmonic modes at Γ, from force constants by displacements in r²SCAN", "program": "The DFT code, with our own scripts for the modes and their symmetries", "known_error": "In our tests on 8 metals, half of 23 measured Raman lines were met within 2.1%, but three were 13 to 15% off."}, "notes": ["The lines' areas aren't calculated.", "Scattering by magnons is left out.", "The k-points can move a metal's low modes far: in our tests a denser mesh raised one by half in one metal, and made a large imaginary one real in another.", "The remaining notes are on the crystal's structure and ground state.", "r²SCAN puts the magnetic metals Cr, Fe and Co too low in energy beside many of their compounds, so one that has been made can seem unstable, most of all where that element is among its competing phases.", "r²SCAN can give a metal moments that are too large, or that the real one lacks, and can choose the wrong order."], "caution": "Some of these results are doubtful; see the notes after them.", "structure": {"cell": {"a": 7.229, "c": 4.118}, "sites": [["Cr", "2a", 0, 0, 0], ["Be", "8f", 0.25, 0.25, 0.25], ["Be", "8i", 0.349, 0, 0], ["Be", "8j", 0.2871, 0.5, 0]], "relaxed_in": "r²SCAN", "starting_structure": "a calculated one from the Materials Project"}, "values": {"lines_allowed_by_symmetry": 8, "strongest_line_cm-1": null, "strongest_line_percent_of_area": null, "strongest_line_efficiency_1e-9_per_cm_per_sr": null, "total_efficiency_1e-9_per_cm_per_sr": null, "lines": [{"frequency_cm-1": 298, "symmetry": "B1g", "kinetic_energy_and_motion": "Be 100%"}, {"frequency_cm-1": 357, "symmetry": "Eg", "kinetic_energy_and_motion": "Be 100%"}, {"frequency_cm-1": 503, "symmetry": "B2g", "kinetic_energy_and_motion": "Be 100%"}, {"frequency_cm-1": 539, "symmetry": "Eg", "kinetic_energy_and_motion": "Be 100%"}, {"frequency_cm-1": 542, "symmetry": "A1g", "kinetic_energy_and_motion": "Be 100%"}, {"frequency_cm-1": 575, "symmetry": "B1g", "kinetic_energy_and_motion": "Be 100%"}, {"frequency_cm-1": 582, "symmetry": "A1g", "kinetic_energy_and_motion": "Be 100%"}, {"frequency_cm-1": 700, "symmetry": "B2g", "kinetic_energy_and_motion": "Be 100%"}], "optical_modes_by_where_symmetry_allows_them": {"Raman": "2A1g + 2B1g + 2B2g + 2Eg", "infrared": "4A2u + 7Eu", "neither Raman nor infrared": "A1u + 2A2g + 2B1u + 3B2u"}}, "ground_state": {"method": "r²SCAN", "program": "dft", "energy_above_hull_meV_per_atom": 7, "magnetic_order": "ferromagnetic"}, "notes_on_the_results": {"notes": ["In r²SCAN the crystal has no gap, so any laser would be in resonance.", "A separate calculation of its harmonic spectrum, by frozen waves, found no imaginary mode at its own wavevectors."]}, "run_times": {"this_property": ["r²SCAN finite-difference Γ-point phonons with their ground state (13 atoms, 864 k-points, spin-polarised): 3.5 min on 16 vCPUs (Intel Xeon)."]}}